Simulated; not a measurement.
{"formula": "VCoAl", "space_group": "Cmcm", "property": "magnetic moments under pressure", "method": {"name": "r²SCAN, from cells of slightly less and more volume with the shape and atoms relaxed, at 0 K", "program": "dft", "known_error": "In our tests of r²SCAN on three strongly magnetic metals, the net moment's fall with pressure was within 12% of the measured one in two of them, but three times too small in YFe₂, and in 29 crystals whose d ln m/d ln V was 1 or more, another meta-GGA found no magnetic order in half, and typically differed by a factor of two in the rest."}, "notes": ["The remaining notes are on the crystal's structure and ground state.", "r²SCAN puts the magnetic metals Cr, Fe and Co too low in energy beside many of their compounds, so one that has been made can seem unstable, most of all where that element is among its competing phases.", "r²SCAN can give a metal moments that are too large, or that the real one lacks, and can choose the wrong order."], "values": {"log_moment_slope_with_log_volume": 8.19, "hydrostatic_bulk_modulus_GPa": 174}, "structure": {"cell": {"a": 2.911, "b": 12.526, "c": 3.974}, "sites": [["V", "4c", 0, 0.2428, 0.25], ["Co", "4c", 0, 0.583, 0.25], ["Al", "4c", 0, 0.9207, 0.25]], "relaxed_in": "r²SCAN", "starting_structure": "a calculated one from the Alexandria database"}, "ground_state": {"method": "r²SCAN", "program": "dft", "energy_above_hull_meV_per_atom": 48, "magnetic_order": "antiferromagnetic"}, "notes_on_the_results": {"notes": ["With 2% less and more volume (steps of 0.02 in ln V), and the shape and atoms relaxed, in the same magnetic order, the pressure changes by +3.65 and −3.30 GPa, which is a bulk modulus of 174 GPa. Each 1% of volume changes a by 0.40%, b by 0.28% and c by 0.32%.", "The integral of the spin density's size, which is 0.29 μB per atom, changes by −15.34% when squeezed and by +17.42% when stretched, so d ln m/d ln V is 8.19."]}, "run_times": {"this_property": ["r²SCAN relaxation in a fixed cell, 6 runs (6 atoms, 1,280 k-points, spin-polarised): from 13 s (1 step) to 35 s (4 steps) on 16 vCPUs (AMD EPYC), summing to 2.6 min."]}}